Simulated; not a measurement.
{"formula": "FeNi6Pt2", "space_group": "C2/m", "property": "relaxed structure and formation energy", "method": {"name": "r²SCAN", "program": "dft", "known_error": "On magnetic metals in our tests, it missed measured formation enthalpies by 0.08 eV per atom and volumes by 2% on average. Its competing phases and elements may have used any of our builds. Put on one zero, their energies agreed within 0.13 meV per atom in nine of ten, but about one magnetic run in fifty ended in another state."}, "notes": ["A learned potential took the relaxation's first steps, and DFT finished it. No distortion of lower symmetry was looked for, except any that an order of spins or orbitals brings, so the crystal may be unstable against one.", "The values with spin–orbit coupling rest on a further run, with no atom moved and the spins started along c. All the others leave it out.", "The hull is built from a list of measured and predicted phases of these elements, in the same method. Most of those were relaxed by a learned potential and then loosely by DFT, which in a few left the potential's cell as it was.", "In our tests the cohesive energies of 22 transition metals missed by 0.4 eV per atom on average, and a compound carries its elements' errors in proportion.", "The states at the Fermi level are averaged over about 0.1 eV.", "A label such as Ni1 counts that element's sites, in the structure's order.", "The formation energy is relative to ferromagnetic bcc Fe, ferromagnetic fcc Ni and fcc Pt.", "Our list of phases has no other structure of this formula, so none was compared.", "r²SCAN puts the magnetic metals Cr, Fe and Co too low in energy beside many of their compounds, so one that has been made can seem unstable, most of all where that element is among its competing phases. In our tests, the formation energies of CoSb, Co₂P, Zr₂Co, HfCo₂, FeGe, FeSi and Cr₃Si lay about 0.1 to 0.2 eV per atom above measured ones, but those of Pt's alloys with Cr or Fe (CrPt₃, FePt, FePt₃ and Fe₃Pt) lay about as far below.", "r²SCAN can give a metal moments that are too large, or that the real one lacks, and can choose the wrong order."], "values": {"formation_energy_eV_per_atom": -0.09, "energy_above_hull_meV_per_atom": 58, "cohesive_energy_eV_per_atom": 4.97, "band_gap_eV": 0.0, "states_at_fermi_level_per_eV_per_atom": 0.86, "unenhanced_sommerfeld_coefficient_mJ_per_K2_per_mol_of_atoms": 2.04, "density_g_per_cm3": 12.39, "volume_Å3_per_atom": 11.89, "magnetic_order": "ferromagnetic", "kind_of_order_is_decided_in_this_method": true, "net_moment_μB_per_formula_unit": 8.13, "formation_energy_with_spin_orbit_eV_per_atom": -0.088, "band_gap_with_spin_orbit_eV": 0.0, "states_at_fermi_level_with_spin_orbit_per_eV_per_atom": 0.89, "dimensions_of_bonding": 3, "is_polar": false, "nearest_neighbours_Å": {"Ni–Ni": 2.43, "Fe–Ni": 2.45, "Ni–Pt": 2.54}, "neighbours": {"Fe": "12 Ni at 2.45 to 2.56 Å [cuboctahedron]", "Ni1": "1 Fe at 2.45 Å, 6 Ni at 2.51 to 2.81 Å and 5 Pt (2 at 2.58, 1 at 2.60 and 2 at 2.67 Å) [cuboctahedron]", "Ni2": "8 Ni at 2.43 to 2.59 Å, 1 Pt at 2.54 Å and 3 Fe (2 at 2.55 and 1 at 2.56 Å) [cuboctahedron]", "Ni3": "7 Ni at 2.43 to 2.62 Å, 2 Fe at 2.47 Å and 3 Pt (2 at 2.58 and 1 at 2.73 Å) [cuboctahedron]", "Pt": "9 Ni at 2.54 to 2.73 Å and 3 Pt (1 at 2.59 and 2 at 2.65 Å) [cuboctahedron]"}, "shortest_distances_of_other_pairs_Å": {"Fe–Pt": 3.54, "Fe–Fe": 3.59}, "lowest_mixture_of_other_formulas": [{"formula": "Ni3Pt", "space_group": "Pm-3m", "share_of_atoms": 0.444, "formation_energy_eV_per_atom": -0.09, "structure_is_from": "the Materials Project"}, {"formula": "FeNi2Pt", "space_group": "P4/mmm", "share_of_atoms": 0.444, "formation_energy_eV_per_atom": -0.242, "structure_is_from": "Alexandria"}, {"formula": "Ni", "share_of_atoms": 0.111}], "energy_above_that_mixture_meV_per_atom": 58}, "structure": {"cell": {"a": 8.19, "b": 3.594, "c": 7.703, "beta": 109.32}, "sites": [["Fe", "2a", 0, 0, 0], ["Ni", "4i", 0.0039, 0, 0.6837], ["Ni", "4i", 0.3316, 0, 0.1029], ["Ni", "4i", 0.343, 0, 0.791], ["Pt", "4i", 0.3324, 0, 0.4331]], "relaxed_in": "r²SCAN", "before_relaxation": {"source": "a calculated one from the Alexandria database", "space_group": "C2/m", "cell": {"a": 8.248, "b": 3.644, "c": 7.743, "beta": 109.43}, "sites": [["Fe", "2a", 0, 0, 0], ["Ni", "4i", 0.0052, 0, 0.6831], ["Ni", "4i", 0.3307, 0, 0.1031], ["Ni", "4i", 0.3426, 0, 0.7912], ["Pt", "4i", 0.3317, 0, 0.4341]]}}, "run_times": {"relaxation_and_ground_state": ["The learned potential PET-OMat, first guess at the structure, which DFT may not use (9 atoms): 10 s on 4 vCPUs (AMD EPYC).", "r²SCAN single point, 2 runs (9 atoms): 14 s (480 k-points, light settings) and 15 s (100 k-points, spin-polarised) on 4 vCPUs (AMD EPYC).", "r²SCAN single point, 15 runs (spin-polarised): from 12 s (9 atoms, 480 k-points, light settings) to 97 s (36 atoms, 128 k-points, light settings) on 16 vCPUs (AMD EPYC), summing to 9.3 min.", "r²SCAN relaxation, 5 runs (spin-polarised): from 18 s (18 atoms, 192 k-points, 5 steps) to 74 s (36 atoms, 96 k-points, 5 steps) on 16 vCPUs (AMD EPYC), summing to 3.1 min.", "r²SCAN single point with band energies, 2 runs (9 atoms, 864 k-points, bands at 258 k-points, spin-polarised): 27 to 31 s each on 16 vCPUs (AMD EPYC).", "r²SCAN single point with density of states (9 atoms, 192 k-points, 1,536-point k-mesh for the density of states, spin-polarised): 20 s on 16 vCPUs (AMD EPYC).", "r²SCAN+SOC single point with density of states (9 atoms, 192 k-points, 1,536-point k-mesh for the density of states): 67 s on 16 vCPUs (AMD EPYC).", "Together these used 4.0 vCPU-hours."]}}